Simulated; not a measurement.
{"formula": "KLiFe2P2", "space_group": "P4mm", "property": "orbital make-up of the electronic states", "method": {"name": "r²SCAN, with Löwdin's projections of the states", "program": "our DFT code", "known_error": "In our tests on 61 crystals, our DFT code and VASP agreed within 0.05 eV on a centre and 1 point on a share nine times in ten, but another choice of orbitals often changes a share by 10 to 60% of itself, and typically moves a centre by 0.1 eV, or by 0.3 for an early metal's d and 0.7 for a metal's p."}, "notes": ["Our DFT code projects the states on free atoms' orbitals, made orthogonal by Löwdin's method, and our own script averages over energy, so counts and shares are approximate.", "A shell's centre is the mean energy of the middle 80% of its filled states, over all its element's atoms, and its marks are the means around their 10% and 90% points. Its count includes its share of the bonds, so a formally empty shell has one too.", "Energies are from the Fermi level, and states are counted down to −12 eV, or −17 for K 3p and P 3p. A shell may have gaps between its marks, so its centre is a mean and needn't be a level. Weight in a distant band can pull a mark far out, and the centre too.", "Densities of states are of both spins, and are converged to about 5%, except beside narrow peaks and in dips. Those at the Fermi level are averaged over about 0.1 eV, so beside a steep edge they take in its tail.", "The empty d shell of K isn't projected on, though those of Ca, Sr and Ba are. So the other atoms' figures take in part of that weight, and can read up to about a fifth higher than they would beside one of those three.", "The rest of the states lies in shells that aren't named, such as most elements' outer s, or in no orbital, as between the atoms. Most metals' empty p shells aren't projected on, so their neighbours' counts and shares take in part of that weight.", "The remaining notes are on the crystal's structure and ground state.", "r²SCAN puts the magnetic metals Cr, Fe and Co too low in energy beside many of their compounds, so one that has been made can seem unstable, most of all where that element is among its competing phases.", "In square sheets of Fe in tetrahedra, r²SCAN gives moments that are too large, and often a gap. Real crystals with such sheets are mostly metals, with smaller moments or, as in FeSe and LiFeAs, no magnetic order.", "r²SCAN can give a metal moments that are too large, or that the real one lacks, and can choose the wrong order."], "caution": "The crystal's structure or ground state is in some doubt; see the notes after the results.", "values": {"filled_shells": {"K 3p": {"electrons_per_atom": 6.0, "centre_eV": -15.32, "lower_mark_eV": -15.5, "upper_mark_eV": -15.2}, "Fe 3d": {"electrons_per_atom": 6.8, "centre_eV": -2.89, "lower_mark_eV": -5.0, "upper_mark_eV": -0.8}, "P 3p": {"electrons_per_atom": 4.3, "centre_eV": -3.68, "lower_mark_eV": -5.5, "upper_mark_eV": -1.3}}, "states_at_the_fermi_level_per_eV_per_atom": 0.097, "mean_states_per_eV_per_atom_in_ranges_from_the_fermi_level": {"−1.5 to 0 eV": 0.56, "−0.3 to 0 eV": 0.085, "0 to 0.3 eV": 0.13, "0 to 1.5 eV": 0.58}, "shares_at_the_fermi_level_percent": {"Fe 3d": 47, "P 3p": 19, "the rest": 34}, "states_at_the_fermi_level_per_eV_per_atom_of_its_element": {"Fe 3d": 0.14, "P 3p": 0.055}}, "structure": {"cell": {"a": 3.849, "c": 7.702}, "sites": [["K", "1a", 0, 0, 0], ["Li", "1b", 0.5, 0.5, 0.3723], ["Fe", "2c", 0.5, 0, 0.6106], ["P", "1a", 0, 0, 0.4356], ["P", "1b", 0.5, 0.5, 0.7739]], "relaxed_in": "r²SCAN", "starting_structure": "a calculated one from the Open Quantum Materials Database"}, "ground_state": {"method": "r²SCAN", "program": "our DFT code", "energy_above_hull_meV_per_atom": 22, "magnetic_order": "antiferromagnetic"}, "notes_on_the_results": {"notes": ["Within 1.5 eV of the Fermi level the density of states, per eV and atom and averaged over about 0.1 eV, is highest (1.20) at −0.90 eV. It stays above half of that from −1.23 to −0.68 eV. Within 1.5 eV of the Fermi level it is lowest (0.079) at −0.15 eV.", "The remaining notes are on the crystal's structure and ground state.", "In its magnetic order, a distortion strains the crystal by up to 1.6%, which is averaged out in the structure that is given."]}, "run_times": {"this_property": ["Our DFT code, r²SCAN single point with density of states (12 atoms, 7×7×7 k-mesh, 13×13×13 k-mesh for the density of states, spin-polarised): 3.3 min on 16 vCPUs (Intel Xeon)."]}}